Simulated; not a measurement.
{"formula": "Mg8AgAu2", "space_group": "Immm", "property": "electric field gradients and quadrupole couplings", "method": {"name": "r²SCAN", "program": "dft", "known_error": "These runs use's own PAW data, which differ from the ground state's."}, "notes": ["The gradients are for atoms at rest. Vzz is the tensor's principal value of largest size. A coupling is the size of eQVzz/h, for the isotope's tabulated quadrupole moment Q (Stone, IAEA, INDC(NDS)-0833, 2021). A site's number counts its element's sites in the structure's order.", "Spin–orbit coupling is left out, which can move the gradients at and beside Au. In our tests it moved some heavy elements' by next to nothing, and Bi's in Bi₂Se₃ by over half."], "caution": "Some of these results are doubtful; see the notes after them.", "structure": {"cell": {"a": 4.504, "b": 7.418, "c": 12.915}, "sites": [["Mg", "4g", 0, 0.3049, 0], ["Mg", "4i", 0, 0, 0.1494], ["Mg", "8l", 0, 0.2198, 0.3407], ["Ag", "2b", 0, 0.5, 0.5], ["Au", "4j", 0.5, 0, 0.3108]], "relaxed_in": "r²SCAN", "starting_structure": "a calculated one from the Alexandria database"}, "values": {"sites": {"Mg1": {"Vzz_1e21_V_per_m2": -1.14, "asymmetry": 0.73, "isotope": "25Mg", "quadrupole_coupling_size_MHz": 5.49, "highest_NQR_line_MHz": 1.52}, "Mg2": {"Vzz_1e21_V_per_m2": 0.95, "asymmetry": 0.36, "isotope": "25Mg", "quadrupole_coupling_size_MHz": 4.55, "highest_NQR_line_MHz": 1.33}, "Mg3": {"Vzz_1e21_V_per_m2": 0.88, "asymmetry": 0.27, "isotope": "25Mg", "quadrupole_coupling_size_MHz": 4.24, "highest_NQR_line_MHz": 1.25}, "Ag": {"Vzz_1e21_V_per_m2": 5.4, "asymmetry": 0.92}, "Au": {"Vzz_1e21_V_per_m2": -4.12, "asymmetry": 0.56, "Vzz_axis": "along a", "isotope": "197Au", "quadrupole_coupling_size_MHz": 54.5, "highest_NQR_line_MHz": 28.6}}}, "ground_state": {"method": "r²SCAN", "program": "dft", "energy_above_hull_meV_per_atom": 39, "magnetic_order": "none"}, "notes_on_the_results": {"notes": ["At Au, a coarser mesh of k-points changes the gradient by 11%.", "By Löwdin's projections in the DFT code, Au's d orbitals hold 9.82 electrons, and dxy + dx²−y² − (dxz + dyz)/2 − dz² is 0.00, with z along the axis of Vzz. These counts move charge from anions to cations, so they compare only between sites with like neighbours, and to about 0.03 electron. A positive imbalance makes Vzz more positive, but uneven p orbitals, which aren't counted, often outweigh it.", "The gradient at Au is less sure than the known error says. Those of linear gold(I) were 11 to 38% too small, and those of square-planar gold(III) up to 1.9 mm/s off, most of all where the measured one is near zero.", "At Mg1, Mg2, Mg3 and Ag, a coarser mesh of k-points may change the gradient by up to a quarter, or by 0.04 × 10²¹ V/m² where it is small.", "Where the asymmetry is near 1, Vzz's sign and axis say little."]}, "run_times": {"this_property": ["r²SCAN single point with electric field gradients (11 atoms, 960 k-points): 65 s on 4 vCPUs (Intel Xeon).", "r²SCAN single point with electric field gradients on a coarser k-mesh as a check (11 atoms, 480 k-points): 48 s on 4 vCPUs (Intel Xeon).", "r²SCAN single point (11 atoms, 480 k-points): 12 s on 16 vCPUs (AMD EPYC).", "Together these used 11 vCPU-minutes."]}}